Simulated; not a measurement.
{"formula": "Hf2FeAu", "space_group": "P4/mmm", "property": "Mössbauer parameters", "of": {"nucleus": "197Au"}, "method": {"name": "r²SCAN", "program": "dft", "known_error": "Those of linear gold(I) were 11 to 38% too small, and those of square-planar gold(III) up to 1.9 mm/s off, most of all where the measured one is near zero. These runs use the DFT code's usual PAW data, as the ground state did."}, "notes": ["The hyperfine field rests on the calculated magnetic order, leaves out its orbital and dipolar parts, which can be as large, and isn't given as a value. It has hardly been tested at this nucleus, and may be several times off.", "Spin–orbit coupling is left out, which can move the gradients at and beside Hf and Au. In our tests it moved some heavy elements' by next to nothing, and Bi's in Bi₂Se₃ by over half.", "The gradients are those of the magnetic state, whose order, uneven filling of the orbitals or slight distortion can give a site a gradient or an asymmetry that the structure's symmetry forbids.", "The line was fitted to shifts from −1.47 to +2.45 mm/s, so one outside that range may be further off.", "The remaining notes are on the crystal's structure and ground state.", "r²SCAN puts the magnetic metals Cr, Fe and Co too low in energy beside many of their compounds, so one that has been made can seem unstable, most of all where that element is among its competing phases.", "r²SCAN can give a metal moments that are too large, or that the real one lacks, and can choose the wrong order."], "values": {"sites": {"Au": {"isomer_shift_mm_per_s": null, "quadrupole_splitting_mm_per_s": -1.93, "Vzz_1e21_V_per_m2": -18.2, "asymmetry": 0, "Vzz_axis": "along c", "contact_hyperfine_field_T": null}}}, "structure": {"cell": {"a": 3.234, "c": 6.78}, "sites": [["Hf", "2g", 0, 0, 0.2258], ["Fe", "1c", 0.5, 0.5, 0], ["Au", "1d", 0.5, 0.5, 0.5]], "relaxed_in": "r²SCAN", "starting_structure": "a calculated one from the Alexandria database"}, "ground_state": {"method": "r²SCAN", "program": "dft", "energy_above_hull_meV_per_atom": 75, "magnetic_order": "antiferromagnetic"}, "notes_on_the_results": {"notes": ["The parameters are for atoms at rest. Velocities are for the γ ray of 77.3 keV. The splitting has the sign of eQVzz, for the ground level's tabulated quadrupole moment Q of +547 mb (Stone, IAEA, INDC(NDS)-0833, 2021).", "At Au the isomer shift comes out as +5.36 mm/s.", "At Au the calculation gives a contact hyperfine field of zero.", "By Löwdin's projections in the DFT code, Au's d orbitals hold 9.51 electrons, and dxy + dx²−y² − (dxz + dyz)/2 − dz² is +0.02, with z along the axis of Vzz. These counts move charge from anions to cations, so they compare only between sites with like neighbours, and to about 0.03 electron. A positive imbalance makes Vzz more positive, but uneven p orbitals, which aren't counted, often outweigh it.", "The isomer shift is against a source in Pt, from the density at the nucleus by a straight line that is fitted to the measured shifts of 12 sites. It misses those by nearly a fifth of their range, so the shift isn't given as a value."]}, "run_times": {"this_property": ["r²SCAN single point with electric field gradients (8 atoms, 2,704 k-points, spin-polarised): 59 s on 16 vCPUs (Intel Xeon).", "r²SCAN single point with electric field gradients on a coarser k-mesh as a check (8 atoms, 1,350 k-points, spin-polarised): 5.5 min on 4 vCPUs (Intel Xeon).", "r²SCAN single point (8 atoms, 1,536 k-points, spin-polarised): 38 s on 16 vCPUs (AMD EPYC).", "Together these used 48 vCPU-minutes."]}}